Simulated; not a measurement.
{"formula": "AgMnS2", "space_group": "Cm", "property": "magnetic ground state among collinear orders", "method": {"name": "r²SCAN", "program": "dft", "known_error": "On metals of V to Ni other than oxides and halides in our tests, it told rightly whether a magnet has a net moment or is an antiferromagnet in 82 of 96, made strong magnets' net moments 14% too large on average, and gave moments to 13 of 22 that have no magnetic order. Its competing phases and elements may have used any of our builds. Put on one zero, their energies agreed within 0.13 meV per atom in nine of ten, but about one magnetic run in fifty ended in another state."}, "notes": ["The moments are spins alone, and a site's is that within a sphere whose radius is about 0.4 of its atom's shortest bond.", "Plain r²SCAN's moments in the antiferromagnetic metals that we tested were about right where the measured ones are large, but 1 to 2 μB too high where those are about 2 μB or less. Plain r²SCAN also gives moments, small or large, to many metals that have no magnetic order.", "Without a U, r²SCAN can turn an insulating sulfide or selenide with moments into a metal, as r²SCAN did GaV₄S₈ in our tests, though most such metals had no gap in HSE06 either."], "caution": "Some of these results are doubtful; see the notes after them.", "structure": {"cell": {"a": 6.029, "b": 3.654, "c": 6.993, "beta": 103.81}, "sites": [["Ag", "2a", 0, 0, 0], ["Mn", "2a", 0.1293, 0, 0.4605], ["S", "2a", 0.3946, 0, 0.2536], ["S", "2a", 0.8531, 0, 0.6477]], "relaxed_in": "r²SCAN", "starting_structure": "a calculated one from the Alexandria database"}, "values": {"magnetic_order": "antiferromagnetic", "kind_of_order_is_decided_in_this_method": true, "net_moment_μB_per_formula_unit": 0.0, "site_moments_μB": {"Mn": [3.66, -3.66]}, "list_of_orders": [{"order": "parallel spins", "energy_meV_per_magnetic_atom": 0}, {"order": "spins opposed in none of the Mn–Mn pairs at 3.58 Å and half at 7.10 Å", "energy_meV_per_magnetic_atom": 12.4}, {"order": "the ground state's order (spins opposed in 2/3 of the Mn–Mn pairs at 3.58 Å and 2/3 at 7.10 Å)", "energy_meV_per_magnetic_atom": 19.7}, {"order": "spins opposed in none of the Mn–Mn pairs at 3.58 Å and all at 7.10 Å", "energy_meV_per_magnetic_atom": 31}]}, "ground_state": {"method": "r²SCAN", "program": "dft", "energy_above_hull_meV_per_atom": 27}, "notes_on_the_results": {"notes": ["By their coarse meshes of k-points, the list's energies can be several meV off.", "The crystal's relaxation began in space group R3m with 4 atoms in the primitive cell, and didn't keep that symmetry.", "Spins are opposed in all of the Mn–Mn pairs at 3.53 Å and in none at 3.65 Å. The spins form alternating (100) layers, 2.9 Å apart.", "This is the lowest state found from seven collinear starts. The list's distances and energies, per Mn, are from rougher runs with fewer k-points, on the structure relaxed from parallel spins. With the two compared states relaxed and with the full k-points, this state lies 9.9 meV per Mn below parallel spins. The list leaves out further states, from +33 up.", "This order ends lower than in the list, after a relaxation that strains the crystal by up to 4.4% and shifts atoms by up to 0.12 Å."]}}